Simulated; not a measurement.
{"formula": "AcSnRuO6", "space_group": "P-31c", "property": "band gap", "method": {"name": "HSE06, without phonons or spin–orbit coupling", "program": "dft", "known_error": "In our one test on a magnet of a 4d or 5d metal HSE06's gap was about 2 eV wider than the measured one, and in 44 magnetic insulators of 3d metals it missed by 0.7 eV on average."}, "notes": ["Whether the gap is direct is judged in the zone of the magnetic cell, which is twice as large as the crystal's primitive cell and folds its bands.", "Excitations within a partly filled d shell can absorb light far below this gap.", "Spin–orbit coupling, which is left out, may change this gap.", "The remaining notes are on the crystal's structure and ground state.", "The magnetic orders were compared without spin–orbit coupling, which is strong on Ru, and can change which is lowest.", "r²SCAN can choose the wrong magnetic order, or give one to a crystal that really has none."], "values": {"band_gap_eV": 2.68, "gap_type": "indirect", "least_direct_gap_eV": 2.85, "band_gap_with_spin_orbit_eV": null}, "structure": {"cell": {"a": 5.326, "c": 10.699}, "sites": [["Ac", "2b", 0, 0, 0], ["Sn", "2c", "1/3", "2/3", 0.25], ["Ru", "2d", "2/3", "1/3", 0.25], ["O", "12i", 0.0153, 0.3817, 0.6464]], "relaxed_in": "r²SCAN", "starting_structure": "a calculated one from the Alexandria database"}, "ground_state": {"method": "r²SCAN", "program": "dft", "energy_above_hull_meV_per_atom": 0, "band_gap_eV": 1.36, "band_gap_with_spin_orbit_eV": 1.36, "magnetic_order": "antiferromagnetic"}, "notes_on_the_results": {"notes": ["HSE06 with spin–orbit coupling isn't set up here for magnets. The change that the coupling makes in r²SCAN would leave a gap of 2.67 eV, but what it does to this partly filled shell there needn't hold in HSE06."]}, "run_times": {"this_property": ["HSE06 single point with band energies (36 atoms, 8 k-points, bands at 3 k-points, spin-polarised): 41 s on 32 vCPUs (AMD EPYC)."]}}